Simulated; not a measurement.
{"material": "amorphous Al₀.₆Pr₀.₄O₁.₅ on 4H-SiC", "family": "amorphous insulators on GaN and silicon carbide", "design": {"channel": "4H-SiC", "host": "Al", "guest": "Pr", "share": 0.4, "nitrogen": 0}, "what": "one cell of amorphous Al₀.₆Pr₀.₄O₁.₅", "formula": "Al25Pr17O63", "method": "Quenched from the melt with the learned potential PET-MAD, which also gave the vibrations, and relaxed with its cell in r²SCAN (our DFT code). The gap with vibrations is from one snapshot, so its difference from the gap at rest is noisy. A gap is at Γ. It passes over one filled level for every 20 anions, and up to as many empty ones that are spread over fewer than ten atoms. The optical permittivity is from r²SCAN in VASP.", "check_against_measurements": {"summary": "Barriers for holes were compared with 18 photoemission values from three groups, mostly of simple oxides on GaN. A change of insulator within one group's values was 0.63 eV off, against 1.03 eV for predicting no change, but among the metal oxides alone it was hardly better than predicting no change. Barriers for electrons failed the same check (1.6 eV off, no better than no change), and oxynitrides, the interface's own dipole and the other properties are unchecked.", "properties": {"barrier for holes": {"bar": "missed, with an error in a change of 0.63 eV, where 0.5 was allowed and predicting no change gives 1.03", "least_change_taken_as_resolved": "0.65 eV"}}, "failed": {"barrier for electrons": "an error in a change of 1.63 eV, against a bar of 0.50 and 1.60 for predicting no change"}}, "known_limit": "Against 12 measured cases on GaN and SiC, ten of this method's conduction edges were within about 0.8 eV, as often high as low. MgO's was about 3 eV too low, and that of an oxide of Al and Ti 1.5 eV too high. So a change in the barrier for electrons between insulators was no better than predicting none. Where our DFT code holds a lanthanide's 4f shell in the core, it uses pslibrary's PAW files with an added f projector. That projector was set by agreement with VASP, so a repeat in VASP isn't wholly independent.", "caveats": ["The learned potential treated Pr as La. DFT has Pr with its 4f shell in the core, so the edges leave out any 4f levels.", "By our own rule, a cell is partly crystallised if its cations' strongest Bragg peak is over half a perfect crystal's. Glassy ones have 0.15 to 0.4 of it, and some lie between.", "The hybrid's gaps of these glasses can miss those of real films by about 2 eV either way. Silica's is 9.9 eV against a measured 8.9 (Afanas'ev and Stesmans, 2000), and MgO's barriers on GaN are 2.3 eV for holes and 0.1 for electrons, against a measured 1.2 and 2.8 (Supardan and colleagues, 2019)."], "quench_ps": 14.4, "partly_crystallised": false, "density_g_cm3": 4.662, "optical_permittivity_zz": 3.336, "gap_ev": {"r2scan": 4.188, "hse06": 5.159, "dielectric_dependent_pbe0": 6.349, "dielectric_dependent_pbe0_with_vibrations": 6.038}, "cations": {"Al": {"anions_around": 4.2, "median_bond_angstrom": 1.775}, "Pr": {"anions_around": 6.765, "median_bond_angstrom": 2.477}}, "largest_force_left_ev_angstrom": 0.03, "structure_from_learned_potential": {"lattice_angstrom": [[11.379, 0.0, 0.0], [0.0, 11.379, 0.0], [0.0, 0.0, 11.379]], "sites_fractional": [["Al", 0.3101, 0.751, 0.1108], ["O", 0.8505, 0.7927, 0.8099], ["O", 0.8586, 0.3334, 0.6455], ["Al", 0.2985, 0.4257, 0.5366], ["Pr", 0.2274, 0.7048, 0.3613], ["O", 0.3735, 0.0836, 0.9486], ["O", 0.3621, 0.5689, 0.8897], ["Pr", 0.0948, 0.0042, 0.2833], ["O", 0.1985, 0.8321, 0.1807], ["O", 0.5485, 0.2664, 0.7956], ["O", 0.6797, 0.8003, 0.1863], ["O", 0.0107, 0.421, 0.4686], ["O", 0.6179, 0.1859, 0.0438], ["O", 0.9957, 0.2289, 0.2358], ["Pr", 0.5787, 0.9183, 0.0484], ["Al", 0.7909, 0.8938, 0.2477], ["Pr", 0.4246, 0.1734, 0.1311], ["O", 0.3901, 0.3176, 0.9591], ["Al", 0.8055, 0.4861, 0.6573], ["Al", 0.9403, 0.2918, 0.5169], ["O", 0.0065, 0.3451, 0.831], ["Al", 0.149, 0.5263, 0.1395], ["Al", 0.9988, 0.36, 0.9825], ["Pr", 0.594, 0.0104, 0.6667], ["O", 0.108, 0.2529, 0.0155], ["O", 0.9933, 0.7605, 0.0529], ["O", 0.6079, 0.558, 0.1609], ["Al", 0.4052, 0.1951, 0.8378], ["O", 0.1569, 0.0149, 0.669], ["O", 0.0738, 0.6765, 0.4955], ["O", 0.0727, 0.0024, 0.067], ["O", 0.6664, 0.928, 0.8567], ["Al", 0.298, 0.3723, 0.3188], ["Al", 0.1157, 0.8564, 0.0282], ["O", 0.9578, 0.1072, 0.7605], ["Pr", 0.8442, 0.7257, 0.5097], ["O", 0.8442, 0.5789, 0.1377], ["O", 0.508, 0.9991, 0.2198], ["O", 0.425, 0.0905, 0.7101], ["Pr", 0.7908, 0.1789, 0.1839], ["Al", 0.0123, 0.0502, 0.6256], ["O", 0.5947, 0.3049, 0.5349], ["Al", 0.1296, 0.2458, 0.1661], ["Al", 0.2981, 0.7016, 0.8505], ["Pr", 0.2228, 0.4221, 0.824], ["Pr", 0.1691, 0.0827, 0.8793], ["O", 0.177, 0.3905, 0.2154], ["Al", 0.5742, 0.0117, 0.3588], ["O", 0.3731, 0.7811, 0.744], ["O", 0.6392, 0.1541, 0.3377], ["Pr", 0.1848, 0.8124, 0.6365], ["Al", 0.8974, 0.2523, 0.7746], ["Al", 0.5758, 0.6971, 0.2253], ["Al", 0.7389, 0.4711, 0.1042], ["O", 0.9363, 0.5807, 0.6451], ["O", 0.8828, 0.0211, 0.3143], ["O", 0.7482, 0.1002, 0.5516], ["O", 0.3293, 0.7229, 0.5252], ["O", 0.1642, 0.6549, 0.7844], ["O", 0.869, 0.3624, 0.0641], ["O", 0.0733, 0.8884, 0.8732], ["O", 0.2804, 0.6019, 0.1439], ["O", 0.7816, 0.2154, 0.8656], ["O", 0.8261, 0.2832, 0.4131], ["O", 0.2946, 0.2916, 0.4547], ["O", 0.7515, 0.5452, 0.5148], ["O", 0.7248, 0.3827, 0.2332], ["O", 0.4888, 0.0127, 0.4861], ["Pr", 0.4458, 0.4877, 0.0516], ["O", 0.5494, 0.6563, 0.3716], ["O", 0.0563, 0.6, 0.2374], ["Pr", 0.9775, 0.6476, 0.8647], ["Pr", 0.4903, 0.6702, 0.613], ["O", 0.9267, 0.9348, 0.5553], ["O", 0.4278, 0.3647, 0.2362], ["Pr", 0.3038, 0.0985, 0.5415], ["O", 0.4591, 0.7535, 0.1352], ["O", 0.1976, 0.9246, 0.4383], ["O", 0.021, 0.164, 0.5244], ["O", 0.6246, 0.6732, 0.867], ["O", 0.3058, 0.5055, 0.402], ["O", 0.8233, 0.519, 0.8192], ["O", 0.2671, 0.2364, 0.7709], ["Al", 0.546, 0.3616, 0.6684], ["Al", 0.0578, 0.5362, 0.5608], ["O", 0.6614, 0.7945, 0.644], ["O", 0.6415, 0.4757, 0.7098], ["Pr", 0.9287, 0.4229, 0.2814], ["O", 0.8954, 0.7829, 0.2933], ["Al", 0.6511, 0.2702, 0.92], ["O", 0.6516, 0.4286, 0.9677], ["Al", 0.9405, 0.6893, 0.1785], ["Al", 0.6976, 0.2174, 0.4658], ["Pr", 0.8841, 0.9668, 0.918], ["Al", 0.6766, 0.5318, 0.8507], ["O", 0.7815, 0.9794, 0.1078], ["O", 0.1799, 0.4671, 0.6229], ["O", 0.2592, 0.7904, 0.9726], ["O", 0.2367, 0.1575, 0.2287], ["Al", 0.8267, 0.0054, 0.4578], ["O", 0.7064, 0.9197, 0.3913], ["O", 0.4188, 0.4427, 0.6317], ["Pr", 0.5903, 0.4598, 0.3652], ["Al", 0.6987, 0.7876, 0.7955], ["O", 0.0847, 0.4925, 0.0046]]}, "structure_after_r2scan": {"lattice_angstrom": [[11.336, 0.115, -0.135], [0.115, 11.421, -0.043], [-0.135, -0.043, 11.22]], "sites_fractional": [["Al", 0.3083, 0.7484, 0.1119], ["O", 0.8493, 0.7968, 0.8019], ["O", 0.8562, 0.333, 0.6435], ["Al", 0.2976, 0.4279, 0.538], ["Pr", 0.2147, 0.706, 0.3595], ["O", 0.3779, 0.08, 0.9499], ["O", 0.3532, 0.5593, 0.8962], ["Pr", 0.0955, 0.0109, 0.2811], ["O", 0.196, 0.8325, 0.1821], ["O", 0.5455, 0.2737, 0.7945], ["O", 0.6792, 0.7969, 0.1881], ["O", 0.0117, 0.4224, 0.4733], ["O", 0.6195, 0.1994, 0.0467], ["O", 0.9991, 0.2239, 0.2325], ["Pr", 0.5768, 0.9087, 0.0427], ["Al", 0.7902, 0.8929, 0.2465], ["Pr", 0.4287, 0.1753, 0.1322], ["O", 0.3846, 0.3129, 0.9605], ["Al", 0.8067, 0.4875, 0.6583], ["Al", 0.9458, 0.2926, 0.519], ["O", 0.0045, 0.3456, 0.8268], ["Al", 0.1491, 0.5256, 0.1403], ["Al", 0.9949, 0.3621, 0.9796], ["Pr", 0.599, 0.0082, 0.6563], ["O", 0.1093, 0.2537, 0.0089], ["O", 0.9892, 0.759, 0.0548], ["O", 0.6072, 0.5569, 0.1645], ["Al", 0.4064, 0.1923, 0.8368], ["O", 0.1621, 0.0122, 0.6777], ["O", 0.0718, 0.6786, 0.5025], ["O", 0.0677, 0.0022, 0.0628], ["O", 0.6644, 0.9318, 0.8515], ["Al", 0.2967, 0.3727, 0.3204], ["Al", 0.1105, 0.854, 0.0272], ["O", 0.9608, 0.1058, 0.7648], ["Pr", 0.844, 0.728, 0.5122], ["O", 0.8421, 0.576, 0.1432], ["O", 0.5118, 0.0023, 0.2118], ["O", 0.4322, 0.0888, 0.7119], ["Pr", 0.7897, 0.1782, 0.1854], ["Al", 0.0173, 0.0483, 0.6289], ["O", 0.601, 0.3105, 0.5323], ["Al", 0.1312, 0.2435, 0.1618], ["Al", 0.2933, 0.6917, 0.8499], ["Pr", 0.2166, 0.4122, 0.8318], ["Pr", 0.1721, 0.0776, 0.8832], ["O", 0.1748, 0.3877, 0.2126], ["Al", 0.5742, 0.0153, 0.3549], ["O", 0.3721, 0.7689, 0.7474], ["O", 0.642, 0.1547, 0.3368], ["Pr", 0.1892, 0.8126, 0.6359], ["Al", 0.8962, 0.2502, 0.7733], ["Al", 0.5751, 0.6967, 0.2282], ["Al", 0.7379, 0.4701, 0.1063], ["O", 0.9348, 0.5818, 0.6478], ["O", 0.8846, 0.0193, 0.3131], ["O", 0.7531, 0.102, 0.554], ["O", 0.331, 0.7328, 0.5164], ["O", 0.1595, 0.6521, 0.7773], ["O", 0.8686, 0.3609, 0.0643], ["O", 0.0689, 0.8843, 0.8706], ["O", 0.2801, 0.6009, 0.1497], ["O", 0.7816, 0.2149, 0.8644], ["O", 0.8329, 0.2778, 0.4102], ["O", 0.2973, 0.2923, 0.4572], ["O", 0.7513, 0.5442, 0.5115], ["O", 0.7284, 0.3815, 0.2348], ["O", 0.485, 0.0183, 0.4786], ["Pr", 0.4451, 0.4812, 0.0575], ["O", 0.5487, 0.6573, 0.3761], ["O", 0.0547, 0.5958, 0.24], ["Pr", 0.979, 0.6531, 0.8627], ["Pr", 0.4918, 0.6688, 0.6062], ["O", 0.9304, 0.9348, 0.5583], ["O", 0.4271, 0.3653, 0.2399], ["Pr", 0.3001, 0.1018, 0.5477], ["O", 0.4582, 0.7533, 0.133], ["O", 0.1924, 0.9314, 0.4426], ["O", 0.0285, 0.1642, 0.5304], ["O", 0.6273, 0.6807, 0.8692], ["O", 0.2909, 0.5068, 0.402], ["O", 0.8259, 0.5225, 0.8245], ["O", 0.2667, 0.2302, 0.7647], ["Al", 0.5496, 0.3672, 0.6665], ["Al", 0.0598, 0.538, 0.5678], ["O", 0.658, 0.7955, 0.6381], ["O", 0.6441, 0.4809, 0.7099], ["Pr", 0.933, 0.419, 0.2807], ["O", 0.8949, 0.7807, 0.2977], ["Al", 0.6521, 0.2753, 0.9188], ["O", 0.6496, 0.4336, 0.967], ["Al", 0.9374, 0.6869, 0.1804], ["Al", 0.7039, 0.2196, 0.4661], ["Pr", 0.8805, 0.9694, 0.9138], ["Al", 0.6787, 0.5383, 0.8532], ["O", 0.7768, 0.9762, 0.105], ["O", 0.1825, 0.4635, 0.6302], ["O", 0.2521, 0.7831, 0.9721], ["O", 0.2401, 0.1549, 0.2259], ["Al", 0.8304, 0.0063, 0.4579], ["O", 0.7082, 0.9229, 0.3915], ["O", 0.4273, 0.4542, 0.6207], ["Pr", 0.5974, 0.4611, 0.3686], ["Al", 0.6974, 0.7906, 0.792], ["O", 0.0816, 0.4933, 0.0024]]}, "run_times": ["r²SCAN and HSE06 on the channel's crystal in our DFT code (8 atoms): 8 s on 16 vCPUs (Intel Xeon).", "melt, quench and vibrations of the glass with PET-MAD, 6 runs (105 atoms): 2,130 to 2,552 s each on 4 vCPUs (AMD EPYC).", "r²SCAN relaxation of the glass in our DFT code, 6 runs (105 atoms): 150 to 435 s each on 16 vCPUs (AMD EPYC, Intel Xeon).", "levels of the glass in our DFT code, once with HSE06 and twice with dielectric-dependent PBE0, 6 runs (105 atoms): 235 to 330 s each on 16 vCPUs (AMD EPYC).", "melt and quench of the insulator on the channel with PET-MAD, 10 runs (280 atoms): 670 to 3,869 s each on 16 vCPUs (AMD EPYC, Intel Xeon).", "r²SCAN relaxation of the stack in our DFT code, 10 runs (376 atoms): 255 to 521 s each on 16 vCPUs (AMD EPYC, Intel Xeon)."]}